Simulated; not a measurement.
{"formula": "Os2OF8", "space_group": "C2/m", "property": "band gap", "method": {"name": "HSE06, without phonons or spin–orbit coupling", "program": "dft", "known_error": "In our one test on a magnet of a 4d or 5d metal HSE06's gap was about 2 eV wider than the measured one, and in 44 magnetic insulators of 3d metals it missed by 0.7 eV on average."}, "notes": ["Whether the gap is direct is judged in the zone of the magnetic cell, which is twice as large as the crystal's primitive cell and folds its bands.", "Excitations within a partly filled d shell can absorb light far below this gap.", "Spin–orbit coupling, which is left out, may change this gap.", "The remaining notes are on the crystal's structure and ground state.", "The magnetic orders were compared without spin–orbit coupling, which is strong on Os, and can change which is lowest.", "r²SCAN+rVV10 can choose the wrong magnetic order, or give one to a crystal that really has none."], "values": {"band_gap_eV": 3.12, "gap_type": "direct", "least_direct_gap_eV": 3.12, "band_gap_with_spin_orbit_eV": null}, "structure": {"cell": {"a": 5.938, "b": 8.584, "c": 6.265, "beta": 89.96}, "sites": [["Os", "4i", 0.1134, 0, 0.7335], ["O", "2a", 0, 0, 0], ["F", "4i", 0.1893, 0, 0.4193], ["F", "4i", 0.4109, 0, 0.8108], ["F", "8j", 0.1127, 0.2175, 0.7126]], "relaxed_in": "r²SCAN+rVV10", "starting_structure": "a calculated one from the Alexandria database"}, "ground_state": {"method": "r²SCAN+rVV10", "program": "dft", "energy_above_hull_meV_per_atom": 49, "band_gap_eV": 1.65, "band_gap_with_spin_orbit_eV": 1.41, "magnetic_order": "antiferromagnetic"}, "notes_on_the_results": {"notes": ["HSE06 with spin–orbit coupling isn't set up here for magnets. The change that the coupling makes in r²SCAN+rVV10 would leave a gap of 2.88 eV, but what it does to this partly filled shell there needn't hold in HSE06."]}, "run_times": {"this_property": ["HSE06 single point with band energies (22 atoms, 24 k-points, bands at 5 k-points, spin-polarised): 83 s on 16 vCPUs (Intel Xeon)."]}}